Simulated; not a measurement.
{"formula": "Co2GaSe4", "space_group": "Fd-3m", "property": "magnetic moments under pressure", "method": {"name": "r²SCAN, from cells of slightly less and more volume with the shape and atoms relaxed, at 0 K", "program": "dft", "known_error": "In our tests of r²SCAN on three strongly magnetic metals, the net moment's fall with pressure was within 12% of the measured one in two of them, but three times too small in YFe₂, and in 29 crystals whose d ln m/d ln V was 1 or more, another meta-GGA found no magnetic order in half, and typically differed by a factor of two in the rest."}, "notes": ["The remaining notes are on the crystal's structure and ground state.", "Without a U, r²SCAN can turn an insulating sulfide or selenide with moments into a metal, as r²SCAN did GaV₄S₈ in our tests, though most such metals had no gap in HSE06 either.", "r²SCAN can give a metal moments that are too large, or that the real one lacks, and can choose the wrong order."], "structure": {"origin_choice": 2, "cell": {"a": 10.204}, "sites": [["Co", "16c", 0, 0, 0], ["Ga", "8b", 0.375, 0.375, 0.375], ["Se", "32e", 0.2358, 0.2358, 0.2358]], "relaxed_in": "r²SCAN", "starting_structure": "a calculated one from the Alexandria database"}, "values": {"log_moment_slope_with_log_volume": 1.71, "hydrostatic_bulk_modulus_GPa": 90.1}, "ground_state": {"method": "r²SCAN", "program": "dft", "energy_above_hull_meV_per_atom": 55, "magnetic_order": "ferromagnetic"}, "notes_on_the_results": {"notes": ["With 2% less and more volume (steps of 0.02 in ln V), and the shape and atoms relaxed, in the same magnetic order, the pressure changes by +1.89 and −1.71 GPa, which is a bulk modulus of 90.1 GPa.", "The integral of the spin density's size, which is 0.26 μB per atom, changes by −3.36% when squeezed and by +3.47% when stretched, so d ln m/d ln V is 1.71. The net moment doesn't change."]}, "run_times": {"this_property": ["r²SCAN relaxation in a fixed cell, 3 runs (14 atoms, 7×7×7 k-mesh, spin-polarised): from 17 s (2 steps) to 20 s (3 steps) on 16 vCPUs (Intel Xeon), summing to 55 s."]}}